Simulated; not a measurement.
{"formula": "KCuSbCl6", "space_group": "P1", "property": "effective masses", "method": {"name": "r²SCAN+rVV10 without spin–orbit coupling or phonons, as the bare bands' conductivity masses, averaged over each edge's carriers at 300 K", "program": "The DFT code and BoltzTraP2 26.3.1"}, "notes": ["A carrier's mass is the harmonic mean over directions.", "The distance to the next band is the least at one k-point, among the states within 0.1 eV of the edge.", "The moments are held in their order, which a real crystal may have lost at 300 K. Another order, even of nearly the same energy, can halve or double a heavy mass.", "Values are capped at 50 mₑ. A heavier mass is only rough, and the interpolation's noise can make it far too light.", "The remaining notes are on the crystal's structure and ground state.", "r²SCAN binds monovalent Cu in halides too weakly against divalent Cu and the metal, by 0.3 to 0.5 eV for each Cu atom in our tests against measurement. So it makes the real CuCl, CuBr and CuI unstable, and halides with less Cu too stable.", "Without a U, the gap in r²SCAN+rVV10 of a compound with moments on an open d shell can be several times too narrow.", "r²SCAN+rVV10 can choose the wrong magnetic order, or give one to a crystal that really has none."], "caution": "Some of these results are doubtful; see the notes after them.", "values": {"electron_mass_mₑ": 49, "electron_masses_by_direction_mₑ": {"at 7° from [111]": 28, "at 4° from [1−11]": "over 50", "at 3° from [10−1]": "over 50"}, "electron_density_of_states_mass_mₑ": 12, "effective_density_of_conduction_states_at_300_K_per_cm3": 1.1e+21, "distance_to_the_next_conduction_band_of_its_spin_eV": 2.45, "hole_mass_mₑ": 6.9, "hole_masses_by_direction_mₑ": {"at 14° from c": 4.7, "at 24° from [111]": 6.5, "at 21° from [1−11]": 15}, "hole_density_of_states_mass_mₑ": 8.2, "effective_density_of_valence_states_at_300_K_per_cm3": 5.9e+20, "distance_to_the_next_valence_band_of_its_spin_eV": 0.03}, "structure": {"cell": {"a": 6.424, "b": 6.046, "c": 6.985, "alpha": 91.27, "beta": 117.99, "gamma": 91.71}, "sites": [["K", "1a", 0, 0, 0], ["Cu", "1a", 0.3142, 0.4168, 0.6621], ["Sb", "1a", 0.6424, 0.436, 0.3211], ["Cl", "1a", 0.2805, 0.6082, 0.9312], ["Cl", "1a", 0.3896, 0.1607, 0.4555], ["Cl", "1a", 0.6293, 0.6291, 0.7076], ["Cl", "1a", 0.5685, 0.1336, 0.0519], ["Cl", "1a", 0.9734, 0.1975, 0.5872], ["Cl", "1a", 0.9901, 0.621, 0.3002]], "relaxed_in": "r²SCAN+rVV10", "starting_structure": "a calculated one from the Alexandria database"}, "ground_state": {"method": "r²SCAN+rVV10", "program": "dft", "energy_above_hull_meV_per_atom": 51, "magnetic_order": "antiferromagnetic"}, "notes_on_the_results": {"notes": ["Electrons: 27.8 mₑ at 7° from [111], 52 at 4° from [1−11] and 170 at 3° from [10−1], with a harmonic mean of 49.1. Their density-of-states mass, with all bands and valleys, is 12.2 mₑ. At the edge's own wavevector, the next band of its spin lies 2.57 eV higher. Among the states within 0.1 eV of the edge, that vertical distance falls to about 2.45 eV.", "The gap of these bands, 1.10 eV, is well under HSE06's, 2.40, but HSE06 can overstate the gaps of such compounds, so either may be the nearer.", "The magnetic cell is twice as large as the crystal's primitive cell. That folds the bands, so the next band can be the same one, brought from another wavevector.", "The remaining notes are on the crystal's structure and ground state.", "The crystal's relaxation moved far from the starting structure."], "on_the_method": {"known_error": "We have no test on magnets or on bands as narrow as its electrons' and holes', whose masses depend strongly on the functional, and whose real carriers often hop as small polarons."}}, "run_times": {"this_property": ["r²SCAN+rVV10 single point with band energies, 6 runs (18 atoms, 90 k-points, spin-polarised): from 26 s (bands at 1 k-point) to 2.7 min (bands at 320 k-points) on 16 vCPUs, summing to 8.8 min.", "BoltzTraP2, band interpolation and Boltzmann transport (18 atoms, 10 bands, 495 irreducible k-points): 5 s on 4 vCPUs (Intel Xeon).", "Together these used 2.3 vCPU-hours."]}}